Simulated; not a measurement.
{"material": "amorphous SiO₂/largely crystalline HfO₂ with an oxide layer of 75% La and 25% Dy", "family": "dipole layers between amorphous silica and largely crystalline hafnia", "design": {"dopant": "La", "codopant": "Dy", "share": 25}, "added_cations_1e14_per_cm2": {"Dy": 1.81, "La": 5.44}, "method": "Learned potentials made this structure. NEP89 quenched the two films, and PET-MAD relaxed them, and then, with every mass set to 25 u, melted the middle of the stack at 5000 K, held it at 3200 K for 4.5 ps, cooled it to 1400 K in 9 ps and then to 100 K, and relaxed it. r²SCAN in our DFT code at 500 eV (PAW, Γ point, dipole correction) then relaxed it for up to 12 steps, towards 0.12 eV/Å. Atoms tagged 0 stayed where the potentials put them, and those tagged 2 moved as one body. The undoped stacks' and crystalline oxides' values were calculated beforehand in our DFT code, with the same PAW files. A threshold shift is the vacuum step of a blank, which is the same stack with a layer of HfO₂, less this stack's. The learned potential is poor for open 4f shells, so it melted Y in place of Dy, and only the DFT relaxation tells the two apart. There Dy is trivalent, with its 4f electrons held in the core, so their levels are left out of the gap.", "check_against_measurements": "This method missed its check: for six elements, differences between mean shifts were 0.32 V off, where 0.25 was allowed and predicting no change gives 0.44. That supports a large change's direction, and not its size. The other quantities are unchecked. Measured with Dy alone, in other stacks: about −0.25 V from a 1 nm cap, of which an unknown share reached the interface (Van Elshocht et al., Journal of Vacuum Science and Technology B 27, 209, 2009).", "limits": "There is no silicon channel, gate metal or fixed charge, and the layer was put at the interface by hand. The potentials have no explicit long-range electrostatics. PET-MAD's energies favour large dipoles more than r²SCAN's do, so it probably exaggerates differences between layers. The slab's free faces can set its gap. The melt's height is fixed by an assumed volume for each oxide, which the added thickness mostly repeats.", "note": "This is one small glass. Its step scatters from glass to glass by 0.6 to 1.2 V, depending on the layer, so only the mean of many is a prediction. A state's shares are as our DFT code divides it among the atoms, and another division would give other shares.", "caution": "Some of these results are doubtful; see the notes after them.", "zero_of_the_shifts": "The blank only adds HfO₂ to HfO₂, which should shift nothing, yet its vacuum step lies 0.26 ± 0.05 V from that of the stack with no layer, for an unknown cause. So the zero of these shifts is unsure by about that much, and those from the blank were mostly more negative than the measured ones.", "threshold_shift_of_all_cells_V": {"mean": -0.62, "standard_error": 0.06, "cells": 127, "mean_from_the_stack_with_no_layer": -0.359}, "r2SCAN": {"vacuum_step_hafnia_less_silica_eV": -1.206, "slab_gap_eV": 4.553, "highest_filled_state_shares": {"Si": 0.0, "O": 0.95, "Hf": 0.04, "La": 0.0, "Dy": 0.0}, "lowest_empty_state_shares": {"Si": 0.0, "O": 0.39, "Hf": 0.6, "La": 0.01, "Dy": 0.0}, "threshold_shift_V": -1.099, "largest_force_left_eV_per_angstrom": 0.041, "dopants": {"Dy": {"effective_coordination_number": 6.52, "oxygen_bond_angstrom": 2.338, "share_of_its_oxygens_on_Si": 0.92, "share_of_its_oxygens_on_Hf": 0.25}, "La": {"effective_coordination_number": 5.7, "oxygen_bond_angstrom": 2.433, "share_of_its_oxygens_on_Si": 0.54, "share_of_its_oxygens_on_Hf": 0.5}}, "Si_O_Si_bridges": 39, "oxygens_on_one_Si": 18, "O_O_bonds": 0}, "structure_from_the_learned_potentials": {"cell_angstrom": [10.5, 10.5, 30.0], "elements": "Si O Si Si Si O O Si O O Si O O O O O Si O Si O O O O Si O Si Si O O O O Si O O O Si Si Si O O O Si Si Si Si O Si O O O O O O Si O O Si O O O O O O O O O Si O O Si O O Hf Hf O O O O Hf O Hf O O O O O O O Hf O O O O Hf Hf O O O Hf Hf O O Hf Hf O O O Hf O O O O O O O Hf Hf O Hf O O O O O O O O Hf O Hf O Hf Hf O O Hf O Hf O Hf O Hf Hf O La La Dy O La O O O O O O La La O Dy O O O La O", "tags": "00010100000110000111010101100011010000111011011010101100001101001110101121222121112211121121222212212221221122112221221111221112121121122122111111111111111111111111", "positions_angstrom": [[4.517, 4.554, 6.452], [3.075, 4.313, 7.146], [4.161, 9.939, 6.469], [7.569, 7.536, 12.348], [8.043, 7.101, 6.535], [4.125, 0.158, 10.485], [4.951, 3.144, 5.796], [3.866, 0.668, 8.95], [1.1, 3.578, 8.812], [8.564, 9.489, 8.901], [5.426, 1.963, 6.813], [7.793, 0.915, 10.951], [8.204, 6.8, 16.533], [9.339, 2.092, 8.54], [1.422, 2.11, 6.705], [8.844, 5.83, 5.938], [1.598, 0.598, 7.286], [6.565, 1.268, 13.271], [4.685, 3.659, 12.17], [7.914, 8.659, 11.235], [9.036, 8.365, 6.597], [5.932, 7.249, 12.318], [6.899, 2.22, 7.378], [0.798, 1.177, 14.746], [2.257, 0.732, 8.764], [4.908, 6.64, 11.208], [8.534, 9.995, 10.489], [7.51, 6.721, 8.033], [4.508, 1.939, 8.167], [8.569, 0.456, 6.644], [2.038, 9.521, 11.755], [0.517, 9.876, 12.246], [5.689, 4.797, 7.559], [3.423, 2.679, 12.075], [2.621, 10.382, 6.25], [6.006, 6.187, 8.331], [9.541, 4.578, 6.654], [8.461, 1.982, 7.159], [3.837, 7.869, 11.048], [5.736, 6.227, 9.905], [10.091, 10.129, 10.949], [9.264, 9.726, 7.433], [7.45, 5.539, 15.916], [5.697, 0.124, 16.63], [1.624, 3.633, 7.259], [10.033, 3.45, 10.744], [7.183, 2.071, 12.046], [5.227, 0.574, 5.998], [7.681, 8.146, 13.832], [0.638, 4.596, 6.395], [10.357, 4.996, 13.057], [5.017, 7.252, 7.61], [5.991, 3.045, 11.381], [3.665, 9.482, 11.532], [9.304, 4.631, 8.287], [4.519, 5.859, 5.461], [5.155, 7.275, 5.984], [0.322, 10.137, 7.478], [3.729, 6.965, 14.456], [4.422, 9.705, 12.929], [6.736, 7.377, 5.6], [0.511, 0.771, 13.102], [4.384, 8.617, 5.563], [4.37, 9.854, 8.109], [0.039, 8.662, 13.177], [8.17, 6.033, 12.203], [8.757, 4.753, 13.066], [8.979, 3.137, 6.137], [4.611, 9.997, 15.593], [10.008, 3.449, 9.172], [5.023, 3.7, 13.795], [7.009, 9.632, 16.401], [3.643, 2.894, 23.019], [1.876, 6.529, 20.309], [8.886, 1.483, 22.533], [3.645, 1.521, 24.493], [1.896, 4.012, 22.716], [0.176, 0.126, 20.742], [0.144, 2.897, 23.014], [7.256, 4.235, 16.906], [5.405, 1.347, 20.386], [0.24, 7.924, 20.91], [5.392, 1.483, 22.533], [3.641, 6.781, 24.464], [3.603, 4.482, 16.857], [1.953, 7.952, 18.844], [7.042, 0.095, 20.349], [1.898, 9.268, 22.705], [5.224, 6.645, 20.382], [5.246, 2.634, 18.818], [7.144, 4.342, 24.537], [1.928, 2.741, 18.938], [3.64, 4.339, 24.539], [0.147, 8.151, 22.985], [5.392, 5.49, 24.103], [8.892, 4.008, 22.722], [8.458, 2.25, 18.656], [3.65, 9.577, 24.523], [8.896, 0.227, 24.111], [0.288, 9.237, 19.3], [5.392, 4.009, 22.727], [0.146, 4.342, 24.532], [7.146, 8.148, 22.989], [3.605, 3.974, 18.931], [0.143, 6.781, 24.457], [5.389, 6.736, 22.511], [3.649, 2.657, 20.853], [9.087, 6.572, 20.431], [5.401, 9.266, 22.708], [1.896, 6.741, 22.507], [1.913, 10.454, 18.818], [7.163, 7.425, 20.713], [7.141, 1.523, 24.494], [0.148, 9.579, 24.523], [0.146, 1.522, 24.484], [8.823, 1.123, 20.311], [3.648, 8.149, 22.986], [7.141, 6.782, 24.465], [7.045, 3.735, 18.908], [3.589, 7.94, 20.853], [8.62, 4.879, 19.489], [1.65, 5.201, 18.637], [8.888, 6.738, 22.508], [7.15, 9.578, 24.528], [7.076, 2.699, 20.837], [3.532, 5.378, 20.426], [9.188, 10.296, 18.703], [1.895, 5.49, 24.096], [0.149, 2.685, 14.771], [7.141, 2.895, 23.02], [0.042, 2.591, 20.769], [4.214, 5.084, 15.046], [8.893, 5.489, 24.098], [10.089, 3.68, 17.31], [5.1, 7.861, 18.803], [5.399, 0.227, 24.112], [1.9, 1.485, 22.531], [0.111, 3.926, 19.232], [8.896, 9.266, 22.706], [1.899, 0.227, 24.109], [6.035, 1.6, 16.101], [1.939, 1.325, 20.389], [3.588, 9.216, 19.134], [0.626, 6.907, 15.278], [7.299, 8.832, 18.586], [1.093, 3.123, 12.392], [4.539, 1.262, 14.159], [2.402, 4.703, 14.149], [9.429, 8.459, 15.392], [9.395, 7.703, 18.828], [8.288, 4.844, 14.654], [5.143, 10.433, 18.187], [5.65, 5.149, 19.171], [0.243, 5.381, 20.716], [3.759, 0.118, 20.555], [1.641, 6.841, 13.312], [1.082, 4.793, 16.119], [2.386, 1.282, 14.807], [5.467, 8.285, 14.499], [6.008, 6.082, 15.359], [4.261, 5.233, 11.742], [10.307, 0.265, 15.648], [8.604, 2.216, 16.187], [8.254, 3.237, 12.622]]}, "structure_after_r2SCAN": {"cell_angstrom": [10.5, 10.5, 30.0], "elements": "Si O Si Si Si O O Si O O Si O O O O O Si O Si O O O O Si O Si Si O O O O Si O O O Si Si Si O O O Si Si Si Si O Si O O O O O O Si O O Si O O O O O O O O O Si O O Si O O Hf Hf O O O O Hf O Hf O O O O O O O Hf O O O O Hf Hf O O O Hf Hf O O Hf Hf O O O Hf O O O O O O O Hf Hf O Hf O O O O O O O O Hf O Hf O Hf Hf O O Hf O Hf O Hf O Hf Hf O La La Dy O La O O O O O O La La O Dy O O O La O", "tags": "00010100000110000111010101100011010000111011011010101100001101001110101121222121112211121121222212212221221122112221221111221112121121122122111111111111111111111111", "positions_angstrom": [[4.517, 4.554, 6.452], [3.075, 4.313, 7.146], [4.161, 9.939, 6.469], [7.545, 7.535, 12.312], [8.043, 7.101, 6.535], [4.128, 0.134, 10.467], [4.951, 3.144, 5.796], [3.866, 0.668, 8.95], [1.1, 3.578, 8.812], [8.564, 9.489, 8.901], [5.426, 1.963, 6.813], [7.806, 0.902, 10.947], [8.019, 6.768, 16.395], [9.339, 2.092, 8.54], [1.422, 2.11, 6.705], [8.844, 5.83, 5.938], [1.598, 0.598, 7.286], [6.658, 1.306, 13.322], [4.7, 3.612, 12.121], [7.883, 8.657, 11.2], [9.036, 8.365, 6.597], [5.911, 7.237, 12.289], [6.899, 2.22, 7.378], [0.738, 1.18, 14.619], [2.257, 0.732, 8.764], [4.902, 6.604, 11.191], [8.527, 9.983, 10.476], [7.51, 6.721, 8.033], [4.508, 1.939, 8.167], [8.569, 0.456, 6.644], [2.032, 9.437, 11.687], [0.52, 9.851, 12.165], [5.689, 4.797, 7.559], [3.462, 2.605, 11.98], [2.621, 10.382, 6.25], [6.006, 6.187, 8.331], [9.541, 4.578, 6.654], [8.461, 1.982, 7.159], [3.825, 7.821, 10.994], [5.747, 6.202, 9.898], [10.099, 10.089, 10.871], [9.264, 9.726, 7.433], [7.314, 5.501, 15.745], [5.409, 0.024, 16.496], [1.624, 3.633, 7.259], [10.021, 3.485, 10.735], [7.213, 2.063, 12.032], [5.227, 0.574, 5.998], [7.646, 8.145, 13.788], [0.638, 4.596, 6.395], [10.361, 5.018, 12.997], [5.017, 7.252, 7.61], [6.016, 3.009, 11.35], [3.659, 9.432, 11.479], [9.304, 4.631, 8.287], [4.519, 5.859, 5.461], [5.155, 7.275, 5.984], [0.322, 10.137, 7.478], [3.629, 6.952, 14.371], [4.424, 9.681, 12.86], [6.736, 7.377, 5.6], [0.555, 0.761, 12.968], [4.384, 8.617, 5.563], [4.37, 9.854, 8.109], [0.006, 8.666, 13.111], [8.166, 6.043, 12.121], [8.767, 4.765, 12.97], [8.979, 3.137, 6.137], [4.292, 9.943, 15.477], [10.008, 3.449, 9.172], [4.988, 3.639, 13.746], [6.655, 9.468, 16.185], [3.345, 2.688, 22.713], [1.577, 6.345, 20.01], [8.588, 1.277, 22.228], [3.347, 1.315, 24.188], [1.598, 3.805, 22.411], [-0.119, -0.063, 20.465], [-0.154, 2.691, 22.709], [7.016, 4.158, 16.648], [5.116, 1.12, 20.07], [-0.04, 7.729, 20.624], [5.094, 1.277, 22.227], [3.343, 6.575, 24.159], [3.408, 4.406, 16.667], [1.658, 7.776, 18.545], [6.782, -0.107, 20.079], [1.6, 9.062, 22.399], [4.932, 6.465, 20.076], [4.952, 2.452, 18.54], [6.846, 4.136, 24.232], [1.632, 2.569, 18.645], [3.342, 4.133, 24.234], [-0.151, 7.945, 22.68], [5.094, 5.283, 23.797], [8.594, 3.802, 22.417], [8.184, 2.064, 18.313], [3.352, 9.371, 24.218], [8.599, 0.021, 23.805], [0.003, 9.062, 19.036], [5.094, 3.803, 22.422], [-0.152, 4.136, 24.226], [6.848, 7.942, 22.684], [3.336, 3.788, 18.694], [-0.155, 6.575, 24.151], [5.091, 6.53, 22.205], [3.356, 2.465, 20.552], [8.792, 6.362, 20.147], [5.103, 9.06, 22.402], [1.598, 6.535, 22.201], [1.624, 10.281, 18.534], [6.868, 7.229, 20.411], [6.843, 1.317, 24.189], [-0.15, 9.373, 24.218], [-0.152, 1.316, 24.179], [8.529, 0.946, 19.991], [3.35, 7.943, 22.681], [6.843, 6.576, 24.16], [6.762, 3.522, 18.611], [3.286, 7.758, 20.549], [8.31, 4.672, 19.239], [1.362, 5.028, 18.366], [8.59, 6.532, 22.202], [6.852, 9.372, 24.223], [6.796, 2.482, 20.521], [3.239, 5.208, 20.15], [8.917, 10.104, 18.395], [1.597, 5.283, 23.79], [0.033, 2.662, 14.568], [6.843, 2.689, 22.715], [-0.262, 2.397, 20.464], [4.096, 5.049, 14.923], [8.595, 5.283, 23.792], [9.788, 3.627, 17.021], [4.793, 7.673, 18.489], [5.101, 0.021, 23.806], [1.602, 1.279, 22.226], [-0.183, 3.752, 18.942], [8.598, 9.06, 22.4], [1.601, 0.021, 23.804], [5.806, 1.489, 15.977], [1.641, 1.144, 20.086], [3.287, 9.028, 18.861], [0.567, 6.898, 15.181], [7.04, 8.631, 18.331], [1.148, 3.13, 12.325], [4.457, 1.229, 14.048], [2.351, 4.672, 13.946], [9.398, 8.426, 15.331], [9.137, 7.515, 18.58], [8.258, 4.837, 14.546], [4.903, 10.314, 18.058], [5.381, 4.944, 18.94], [-0.049, 5.187, 20.428], [3.446, -0.074, 20.288], [1.618, 6.871, 13.211], [0.89, 4.704, 15.898], [2.318, 1.39, 14.709], [5.397, 8.266, 14.452], [5.9, 6.044, 15.142], [4.276, 5.187, 11.705], [10.236, 0.247, 15.476], [8.356, 2.203, 15.785], [8.268, 3.246, 12.568]]}, "notes_on_the_results": {"known_limit": "Where our DFT code holds a lanthanide's 4f shell in the core, it uses pslibrary's PAW files with an added f projector. That projector was set by agreement with VASP, so a repeat in VASP isn't wholly independent. "}, "run_times": ["melt and quench of 2 cells with the learned potential PET-MAD, 64 runs (164 atoms): 2,838 to 6,521 s each on 4 vCPUs (AMD EPYC, Intel Xeon).", "r²SCAN relaxation in our DFT code, 127 runs (164 atoms): 148 to 838 s each on 16 vCPUs (AMD EPYC, Intel Xeon).", "HSE06 single point in our DFT code, 4 runs (164 atoms): 502 to 893 s each on 16 vCPUs (AMD EPYC, Intel Xeon)."]}